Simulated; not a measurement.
{"formula": "YSc2Zn", "space_group": "Immm", "property": "surface energy and work function", "of": {"face": "(1 1 2)", "termination": "Sc, with YZn at 0.19 Å beneath it as cut"}, "method": {"name": "r²SCAN on a slab", "program": "dft", "known_error": "In our r²SCAN tests, work functions were 0.2 eV too low on average and up to 0.7 (37 faces of 16 crystals), and five elements' mean surface energies within 21% of measurement; compounds' are untested."}, "notes": ["The surface stress is rough: in our test on one face of a metal, it went from 0.8 to 1.9 N/m with the mesh and the thickness.", "The cut breaks 10.7 Sc–Sc (3.18 to 3.48 Å), 10.7 Y–Sc (3.41 to 3.56 Å), 5.3 Sc–Zn (2.88 Å), 5.3 Y–Zn (3.07 Å) and 2.7 Y–Y (3.48 Å) bonds per nm², for the two new faces together.", "The slab is bare and stoichiometric. A learned potential (PET-OMat) chose its cut and starting positions, from which r²SCAN relaxed it. A reconstruction may have been missed, and no other thickness was tried."], "structure": {"cell": {"a": 3.485, "b": 5.057, "c": 10.795}, "sites": [["Y", "2a", 0, 0, 0], ["Sc", "4j", 0.5, 0, 0.2874], ["Zn", "2c", 0.5, 0.5, 0]], "relaxed_in": "r²SCAN", "starting_structure": "a calculated one from the Alexandria database", "slab": {"atoms": 24, "thickness_A": 15.2, "surface_cell": {"a": 6.14, "b": 6.21, "gamma": 100.1}}}, "values": {"surface_energy_J_per_m2": 1.21, "work_function_eV": 3.39, "tensile_surface_stress_averaged_over_directions_N_per_m": 0.7, "outer_atoms_move_out_from_slab_middle_A": {"Sc": -0.12}}, "ground_state": {"method": "r²SCAN", "program": "dft", "energy_above_hull_meV_per_atom": 48, "magnetic_order": "none"}, "run_times": {"this_property": ["The learned potential PET-OMat, first guess at the structure, which DFT may not use (4 atoms): 7 s on 4 vCPUs (AMD EPYC).", "The learned potential PET-OMat, screening and relaxations of candidate slabs, 4 runs (at most 112 atoms): from 18 s (1 face) to 94 s (13 faces) on 16 vCPUs, summing to 2.6 min.", "r²SCAN relaxation in a fixed cell, 4 runs (cell with vacuum): from 30 s (12 atoms, 88 k-points, 4 steps) to 77 s (24 atoms, 36 k-points, 5 steps) on 16 vCPUs (Intel Xeon), summing to 3.2 min.", "r²SCAN single point, 5 runs: from 22 s (8 atoms, 1,200 k-points) to 2.0 min (12 atoms, 144 k-points, cell with vacuum) on 16 vCPUs, summing to 3.8 min.", "r²SCAN single point, 3 runs (4 atoms): from 73 s (2,106 k-points) to 1.8 min (2,288 k-points) on 4 vCPUs (Intel Xeon), summing to 4.2 min.", "Together these used 2.8 vCPU-hours.", "These runs were for 4 cuts of its faces together."]}}